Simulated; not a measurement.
{"formula": "Cs5P5Se12", "space_group": "P-4", "property": "relaxed structure and ground state", "method": {"name": "LAK", "program": "VASP 6.6.1", "in_general": "The crystal is relaxed with density functional theory in VASP, a plane-wave PAW code, using LAK, a meta-GGA functional, with spin. DFT starts from a learned potential's guess (PET-MAD or PET-OMat) where that lies near the starting structure, and from the starting structure too where the guess goes far. A few collinear magnetic orders are tried wherever a moment survives, and the relaxation keeps the starting symmetry unless such an order lowers it. All this is at 0 K, for perfectly ordered crystals, without zero-point energy, spin–orbit coupling, a Hubbard U or long-range dispersion forces. VASP gives the energies, forces and stresses, and our own optimiser moves the atoms and the cell, with the stress corrected for the finite cutoff."}, "structure": {"cell": {"a": 14.256, "c": 7.631}, "sites": [["Cs", "2e", 0, 0, 0.2469], ["Cs", "4h", 0.0331, 0.3243, 0.2559], ["Cs", "4h", 0.3069, 0.3471, 0.7246], ["P", "2g", 0, 0.5, 0.7568], ["P", "4h", 0.1135, 0.7422, 0.746], ["P", "4h", 0.2004, 0.6071, 0.7272], ["Se", "4h", 0.0317, 0.3155, 0.7489], ["Se", "4h", 0.1275, 0.5195, 0.9444], ["Se", "4h", 0.1462, 0.8223, 0.5109], ["Se", "4h", 0.1494, 0.8129, 0.9891], ["Se", "4h", 0.1719, 0.5393, 0.4787], ["Se", "4h", 0.3446, 0.6269, 0.7944]], "relaxed_in": "LAK", "starting_structure": "a measured one from the Crystallography Open Database", "before_relaxation": {"space_group": "P-4", "cell": {"a": 13.968, "c": 7.546}, "sites": [["Cs", "2e", 0, 0, 0.2477], ["Cs", "4h", 0.0355, 0.324, 0.2544], ["Cs", "4h", 0.3124, 0.3453, 0.7288], ["P", "2g", 0, 0.5, 0.754], ["P", "4h", 0.1125, 0.7436, 0.7463], ["P", "4h", 0.1994, 0.6076, 0.7322], ["Se", "4h", 0.0355, 0.3129, 0.7479], ["Se", "4h", 0.1275, 0.5222, 0.9526], ["Se", "4h", 0.1473, 0.822, 0.5089], ["Se", "4h", 0.1492, 0.8144, 0.991], ["Se", "4h", 0.1651, 0.5356, 0.4867], ["Se", "4h", 0.3466, 0.6302, 0.7868]]}}, "values": {"volume_Å3_per_atom": 35.24, "density_g_per_cm3": 3.78, "formation_energy_eV_per_atom": -0.715, "band_gap_eV": 1.88, "least_direct_gap_eV": 1.97, "magnetic_order": "none"}, "measured": ["Measured at 292 K: a = 13.968 Å and c = 7.546 Å (Chung et al., Chemical Communications, 2007; COD 7102351). The relaxed volume is 5.3% larger. In the measured cell, the relaxed fractional coordinates put every atom within 0.13 Å of its measured place."], "notes_on_the_results": {"notes": ["Relaxed Cs₅P₅Se₁₂: space group P-4, 44 atoms in the primitive cell, 35.24 Å³ per atom, 3.78 g/cm³", "Neighbours: Cs1 has 8 Se at 3.77 to 3.94 Å, 2 Cs at 3.77 and 3.86 Å and 2 P at 4.02 Å [2 more Se at 4.52 Å]. Cs2 has 10 Se at 3.72 to 4.03 Å. Cs3 has 9 Se at 3.67 to 4.07 Å [1 more Se at 4.72 Å]. P1 has 4 Se (2 at 2.33 and 2 at 2.67 Å, the nearest two 104° apart). P2 has 3 Se (1 at 2.17, 1 at 2.18 and 1 at 2.23 Å), 1 P at 2.29 Å and 1 Cs at 4.02 Å. P3 has 3 Se (1 at 2.14, 1 at 2.17 and 1 at 2.32 Å) and 1 P at 2.29 Å. Se1 has 2 P at 2.23 and 2.67 Å (102° apart) and 3 Cs (1 at 3.76, 1 at 3.87 and 1 at 3.95 Å). Se2 has 2 P at 2.32 and 2.33 Å (89° apart) and 3 Cs (1 at 3.90, 1 at 3.92 and 1 at 3.98 Å). Se3 and Se4 have 1 P at 2.17 to 2.18 Å and 5 Cs at 3.72 to 3.95 Å. Se5 has 1 P at 2.17 Å and 4 Cs at 3.67 to 4.03 Å. Se6 has 1 P at 2.14 Å and 3 Cs (1 at 3.79, 1 at 4.06 and 1 at 4.07 Å). The shortest Cs–P distance is 4.01 Å.", "Formation energy: −0.715 eV per atom, from bcc Cs (space group Im-3m), black P (space group Cmce; measured enthalpies usually start from red P or else from white P, which lies higher) and trigonal Se (space group P3_121).", "Magnetism: no moments survive from a start with parallel spins.", "Band gap (LAK): 1.88 eV, indirect, from Γ to M. The least direct gap is 1.97 eV, at Γ."]}, "run_times": {"this_calculation": ["The learned potential PET-MAD, first guess at the structure, which DFT may not use (44 atoms): 14 s on 4 vCPUs (AMD EPYC).", "VASP, LAK single point (44 atoms, 4 k-points, spin-polarised, light settings): 12 min on 16 vCPUs (AMD EPYC).", "The learned potential PET-OMat, finite-difference Hessian to precondition DFT's relaxation, 3 runs (44 atoms): 13 to 15 s each on 4 vCPUs (AMD EPYC), summing to 41 s.", "VASP, LAK relaxation, 3 runs (44 atoms): from 19 min (4 k-points, 3 steps) to 32 min (16 k-points, 3 steps) on 16 vCPUs (AMD EPYC), summing to 71 min.", "VASP, LAK single point with band energies (44 atoms, 8 k-points, bands at 17 k-points): 24 min on 16 vCPUs (Intel Xeon).", "Together these used 29 vCPU-hours."]}}